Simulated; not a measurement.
{"formula": "RbAuBrCl2", "space_group": "C2/m", "property": "spin–orbit splittings at the band edges", "method": {"name": "r²SCAN with spin–orbit coupling", "program": "dft", "known_error": "In our tests on 11 semiconductors with no atom heavier than tellurium, r²SCAN's split-off energies were typically 5% under the measured ones (in Carrier and Wei, arXiv:cond-mat/0403409), while its gaps are usually too narrow, and its spin splittings have had only one test against measurement (Sakano et al., arXiv:1205.3005)."}, "notes": ["The bands, and so the gap, were made self-consistent with spin–orbit coupling, with no atom moved.", "The crystal has an inversion, which with time reversal keeps every level twofold, so no band's spins are split.", "Coordinates of k are in the reciprocal axes of the conventional cell."], "caution": "The crystal's structure or ground state is in some doubt; see the notes after the results.", "values": {"r²SCAN_gap_without_the_coupling_eV": 0.66, "r²SCAN_gap_with_the_coupling_eV": 0.62, "valence_top_at": "near k = (0.47, 0, −0.39)", "conduction_bottom_at": "near k = (0, 0.5, 0)", "valence_spin_splitting_meV": 0, "valence_spin_splitting_coefficient_α_eV_Å": 0, "conduction_spin_splitting_meV": 0, "conduction_spin_splitting_coefficient_α_eV_Å": 0}, "structure": {"cell": {"a": 12.318, "b": 7.006, "c": 7.819, "beta": 117.89}, "sites": [["Rb", "4i", 0.2274, 0, 0.7112], ["Au", "2a", 0, 0, 0], ["Au", "2d", 0, 0.5, 0.5], ["Br", "4i", 0.223, 0, 0.1486], ["Cl", "8j", 0.0335, 0.2647, 0.3179]], "relaxed_in": "r²SCAN+rVV10", "starting_structure": "a calculated one, made by putting other elements into a structure from the Materials Project or the Crystallography Open Database and relaxing it with the learned potential PET-OMat"}, "ground_state": {"method": "r²SCAN+rVV10", "program": "dft", "energy_above_hull_meV_per_atom": 10, "magnetic_order": "none"}, "notes_on_the_results": {"notes": ["Without the coupling, neither edge is a threefold level that lies clear of the other bands, so no split-off energy is given.", "The remaining notes are on the crystal's structure and ground state.", "In our tests on compounds of Rh, Ir, Pd, Pt or Au with oxygen or a halogen, so narrow a gap in r²SCAN+rVV10 was typically 45 to 65% narrower than HSE06's, which may itself be too wide."]}, "run_times": {"this_property": ["r²SCAN single point, 2 runs (10 atoms): 12 s (30 k-points) and 21 s (135 k-points) on 4 vCPUs (Intel Xeon).", "r²SCAN single point with band energies (10 atoms, 100 k-points, bands at 116 k-points): 16 s on 16 vCPUs (Intel Xeon).", "r²SCAN single point with band energies, 2 runs (10 atoms, 100 k-points): 27 s (bands at 11 k-points) and 33 s (bands at 20 k-points) on 4 vCPUs (Intel Xeon).", "r²SCAN+SOC single point with band energies (10 atoms, 48 k-points, with a search for the band edges over many further k-points): 9 s on 16 vCPUs (AMD EPYC).", "Together these used 13 vCPU-minutes."]}}